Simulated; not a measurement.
{"formula": "HfFeRuGa", "space_group": "I-4m2", "property": "plasma frequency and Fermi velocity", "method": {"name": "r²SCAN", "program": "The DFT code and BoltzTraP2 26.3.1", "known_error": "In our tests on 28 metals, its plasma frequencies missed the measured ones by 13% in the median and were mostly too high, most of all in the magnets Fe and FeSn, at 1.7 and 2.6 times the measured."}, "notes": ["BoltzTraP2 interpolated the bands from 1352 irreducible k-points. The sums over the Fermi surface are at 300 K, without spin–orbit coupling. The plasma frequency is Drude's, unscreened. All electrons are taken to have one mean free path λ, which isn't calculated. Correlations that make electrons heavier are left out.", "These are the figures of the magnetic order that is given, and can change much with that order.", "The remaining notes are on the crystal's structure and ground state.", "r²SCAN puts the magnetic metals Cr, Fe and Co too low in energy beside many of their compounds, so one that has been made can seem unstable, most of all where that element is among its competing phases.", "r²SCAN can give a metal moments that are too large, or that the real one lacks, and can choose the wrong order."], "structure": {"cell": {"a": 4.291, "c": 6.39}, "sites": [["Hf", "2a", 0, 0, 0], ["Fe", "2c", 0, 0.5, 0.25], ["Ru", "2d", 0, 0.5, 0.75], ["Ga", "2b", 0, 0, 0.5]], "relaxed_in": "r²SCAN", "starting_structure": "a calculated one from the Open Quantum Materials Database"}, "values": {"plasma_frequency_eV": 1.63, "rms_fermi_velocity_1e5_m_per_s": 2.88, "resistivity_times_mean_free_path_1e-16_ohm_m2": 67.4, "lowest_plasma_frequency_eV": 1.08, "highest_plasma_frequency_eV": 1.85, "resistivity_times_mean_free_path_along_best_axis_1e-16_ohm_m2": 53.2, "resistivity_times_mean_free_path_along_worst_axis_1e-16_ohm_m2": 145}, "ground_state": {"method": "r²SCAN", "program": "dft", "energy_above_hull_meV_per_atom": 169, "magnetic_order": "antiferromagnetic"}, "notes_on_the_results": {"notes": ["The plasma frequency is 1.85 eV in the ab plane and 1.08 along c, with a root mean square of 1.63. On their own k-mesh, these sums have 0.18 states per eV and atom at the Fermi level.", "The resistivity times λ is 53.2 × 10⁻¹⁶ Ω m² in the ab plane and 145 along c, with a harmonic mean of 67.4.", "The remaining notes are on the crystal's structure and ground state.", "The crystal's relaxation began in space group F-43m with 4 atoms in the primitive cell, and didn't keep that symmetry."]}, "run_times": {"this_property": ["r²SCAN single point with band energies, 12 runs (16 atoms, 1,024 k-points, spin-polarised): from 2.0 min (bands at 46 k-points) to 6.8 min (bands at 320 k-points) on 16 vCPUs, summing to 54 min.", "BoltzTraP2, band interpolation and Boltzmann transport, 5 runs (16 atoms, 18 bands): from 6 s (46 irreducible k-points) to 25 s (1,352 irreducible k-points) on 4 vCPUs (AMD EPYC), summing to 56 s.", "Together these used 15 vCPU-hours."]}}